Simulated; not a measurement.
{"formula": "ZnMn3N2", "space_group": "P6_3/mmc", "property": "magnetic ground state among collinear orders", "method": {"name": "r²SCAN", "program": "dft", "known_error": "On metals of V to Ni other than oxides and halides in our tests, it told rightly whether a magnet has a net moment or is an antiferromagnet in 82 of 96, made strong magnets' net moments 14% too large on average, and gave moments to 13 of 22 that have no magnetic order. Its competing phases and elements may have used any of our builds. Put on one zero, their energies agreed within 0.13 meV per atom in nine of ten, but about one magnetic run in fifty ended in another state."}, "notes": ["The moments are spins alone, and a site's is that within a sphere whose radius is about 0.4 of its atom's shortest bond.", "A label such as Mn1 counts that element's sites, in the structure's order.", "Plain r²SCAN's moments in the antiferromagnetic metals that we tested were about right where the measured ones are large, but 1 to 2 μB too high where those are about 2 μB or less. Plain r²SCAN also gives moments, small or large, to many metals that have no magnetic order.", "r²SCAN's large moments on Mn made several metals' volumes over 5% too large in our tests."], "caution": "Some of these results are doubtful; see the notes after them.", "structure": {"cell": {"a": 2.913, "c": 17.974}, "sites": [["Zn", "2b", 0, 0, 0.25], ["Mn", "2a", 0, 0, 0], ["Mn", "4f", "1/3", "2/3", 0.1314], ["N", "4f", "1/3", "2/3", 0.5679]], "relaxed_in": "r²SCAN", "starting_structure": "a calculated one from the Open Quantum Materials Database"}, "values": {"magnetic_order": "antiferromagnetic", "kind_of_order_is_decided_in_this_method": true, "net_moment_μB_per_formula_unit": 0.0, "site_moments_μB": {"Zn": [0.04, -0.04], "Mn1": [3.08, -3.08], "Mn2": [3.16, -3.16]}, "list_of_orders": [{"order": "the ground state's order (spins opposed in 2/3 of the Mn1–Mn1 pairs at 2.93 Å, 2/3 of the Mn1–Mn2 pairs at 2.93 Å, none at 4.14 Å, none of the Mn2–Mn2 pairs at 4.21 Å and 2/3 of the Mn1–Mn2 pairs at 6.82 Å)", "energy_meV_per_magnetic_atom": -166}, {"order": "spins opposed in 2/3 of the Mn1–Mn1 pairs at 2.93 Å, 2/3 of the Mn1–Mn2 pairs at 2.93 Å, none at 4.14 Å, all of the Mn2–Mn2 pairs at 4.21 Å and 1/3 of the Mn1–Mn2 pairs at 6.82 Å", "energy_meV_per_magnetic_atom": -159}, {"order": "spins opposed in none of the Mn1–Mn1 pairs at 2.93 Å, none of the Mn1–Mn2 pairs at 2.93 Å, none at 4.14 Å, all of the Mn2–Mn2 pairs at 4.21 Å and all of the Mn1–Mn2 pairs at 6.82 Å", "energy_meV_per_magnetic_atom": -0.7}, {"order": "parallel spins", "energy_meV_per_magnetic_atom": 0}, {"order": "spins opposed in 2/3 of the Mn1–Mn1 pairs at 2.93 Å, 1/3 of the Mn1–Mn2 pairs at 2.93 Å, all at 4.14 Å, none of the Mn2–Mn2 pairs at 4.21 Å and 1/3 of the Mn1–Mn2 pairs at 6.82 Å", "energy_meV_per_magnetic_atom": 8.9}]}, "ground_state": {"method": "r²SCAN", "program": "dft", "energy_above_hull_meV_per_atom": 38}, "notes_on_the_results": {"notes": ["By their coarse meshes of k-points, the list's energies can be several meV off.", "Spins are opposed in 2/3 of the Mn1–Mn2 pairs at 2.90 Å and in 2/3 of the Mn1–Mn1 pairs at 2.91 Å. The spins form alternating (110) layers, 1.5 Å apart. The pairs that N bridges at over 140° are Mn–N–Mn at 4.11 Å (178°), all parallel.", "This is the lowest state found from 16 collinear starts. The list's distances and energies, per Mn, are from rougher runs with fewer k-points, on the structure relaxed from parallel spins. With the two compared states relaxed and with the full k-points, this state lies 207 meV per Mn below parallel spins. The list leaves out further states, from +5.2 up.", "In its magnetic order, a distortion strains the crystal by up to 1.5% and shifts atoms by up to 0.08 Å, which is averaged out in the structure that is given. Before that averaging, Mn2 has 3 N (1 at 1.98 and 2 at 2.06 Å); Mn1 has 6 N (2 at 2.03 and 4 at 2.10 Å)."]}}